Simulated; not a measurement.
{"formula": "FeRh2Al8", "space_group": "Immm", "property": "plasma frequency and Fermi velocity", "method": {"name": "r²SCAN", "program": "The DFT code and BoltzTraP2 26.3.1", "known_error": "In our tests on 28 metals, its plasma frequencies missed the measured ones by 13% in the median and were mostly too high, most of all in the magnets Fe and FeSn, at 1.7 and 2.6 times the measured."}, "notes": ["BoltzTraP2 interpolated the bands from 464 irreducible k-points. The sums over the Fermi surface are at 300 K, without spin–orbit coupling, averaged over magnetic domains. The plasma frequency is Drude's, unscreened. All electrons are taken to have one mean free path λ, which isn't calculated. Correlations that make electrons heavier are left out.", "These are the figures of the magnetic order that is given, and can change much with that order.", "The remaining notes are on the crystal's structure and ground state.", "r²SCAN puts the magnetic metals Cr, Fe and Co too low in energy beside many of their compounds, so one that has been made can seem unstable, most of all where that element is among its competing phases.", "r²SCAN can give a metal moments that are too large, or that the real one lacks, and can choose the wrong order."], "structure": {"cell": {"a": 4.033, "b": 7.398, "c": 10.746}, "sites": [["Fe", "2a", 0, 0, 0], ["Rh", "4i", 0, 0, 0.2973], ["Al", "4h", 0, 0.1822, 0.5], ["Al", "4j", 0.5, 0, 0.1358], ["Al", "8l", 0, 0.2789, 0.1579]], "relaxed_in": "r²SCAN", "starting_structure": "a calculated one from the Alexandria database"}, "values": {"plasma_frequency_eV": 3.06, "rms_fermi_velocity_1e5_m_per_s": 5.53, "resistivity_times_mean_free_path_1e-16_ohm_m2": 31.5, "lowest_plasma_frequency_eV": 2.42, "highest_plasma_frequency_eV": 4.02, "resistivity_times_mean_free_path_along_best_axis_1e-16_ohm_m2": 19.9, "resistivity_times_mean_free_path_along_worst_axis_1e-16_ohm_m2": 45.2}, "ground_state": {"method": "r²SCAN", "program": "dft", "energy_above_hull_meV_per_atom": 43, "magnetic_order": "antiferromagnetic"}, "notes_on_the_results": {"notes": ["The plasma frequency is 4.02 eV along a, 2.46 along c and 2.42 along b, with a root mean square of 3.06. On their own k-mesh, these sums have 0.17 states per eV and atom at the Fermi level.", "The resistivity times λ is 19.9 × 10⁻¹⁶ Ω m² along a, 43.4 along b and 45.2 along c, with a harmonic mean of 31.5."]}, "run_times": {"this_property": ["r²SCAN single point with band energies, 5 runs (22 atoms, 300 k-points, spin-polarised): from 32 s (bands at 72 k-points) to 76 s (bands at 320 k-points) on 16 vCPUs (AMD EPYC), summing to 5.2 min.", "BoltzTraP2, band interpolation and Boltzmann transport, 3 runs (22 atoms, 10 bands): from 3 s (72 irreducible k-points) to 5 s (464 irreducible k-points) on 4 vCPUs (AMD EPYC), summing to 12 s.", "Together these used 83 vCPU-minutes."]}}